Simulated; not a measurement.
{"formula": "Y4SbTe3", "space_group": "Pm-3m", "property": "electric field gradients and quadrupole couplings", "method": {"name": "r²SCAN+rVV10", "program": "dft", "known_error": "In our tests on 74 crystals, 83 quadrupole couplings of various elements lay typically 10% from the measured ones, and within 25% four times in five, though small ones can be far off."}, "notes": ["The gradients are for atoms at rest. Vzz is the tensor's principal value of largest size. A site's number counts its element's sites in the structure's order.", "Spin–orbit coupling is left out, which can move the gradients at and beside Sb and Te. In our tests it moved some heavy elements' by next to nothing, and Bi's in Bi₂Se₃ by over half."], "caution": "Some of these results are doubtful; see the notes after them.", "values": {"sites": {"Y1": {"Vzz_1e21_V_per_m2": 0.0}, "Y2": {"Vzz_1e21_V_per_m2": -3.93, "asymmetry": 0.0}, "Sb": {"Vzz_1e21_V_per_m2": 0.0}, "Te": {"Vzz_1e21_V_per_m2": 1.3, "asymmetry": 0.0, "Vzz_axis": "along ⟨100⟩ (towards a neighbouring Y)"}}}, "structure": {"cell": {"a": 6.146}, "sites": [["Y", "1a", 0, 0, 0], ["Y", "3c", 0, 0.5, 0.5], ["Sb", "1b", 0.5, 0.5, 0.5], ["Te", "3d", 0.5, 0, 0]], "relaxed_in": "r²SCAN+rVV10", "starting_structure": "a calculated one from the Alexandria database"}, "ground_state": {"method": "r²SCAN+rVV10", "program": "dft", "energy_above_hull_meV_per_atom": 14, "magnetic_order": "none"}, "notes_on_the_results": {"notes": ["At Te, a coarser mesh of k-points changes the gradient by 6%.", "Among the atoms of Te, Vzz lies along 3 different directions.", "By Löwdin's projections, Te's p orbital along the axis of Vzz holds 1.53 electrons, and the two across it 1.53 each on average. These counts move charge from anions to cations, so they compare only between sites with like neighbours, and to about 0.03 electron. In our tests an imbalance of under 0.2 electron followed the gradient poorly.", "At Y2, a coarser mesh of k-points may change the gradient by up to a quarter, or by 0.04 × 10²¹ V/m² where it is small."]}, "run_times": {"this_property": ["r²SCAN+rVV10 single point with electric field gradients (8 atoms, 2,048 k-points): 9 s on 16 vCPUs (AMD EPYC).", "r²SCAN+rVV10 single point with electric field gradients (8 atoms, 864 k-points): 18 s on 4 vCPUs (AMD EPYC).", "r²SCAN+rVV10 single point (8 atoms, 500 k-points): 18 s on 4 vCPUs (AMD EPYC).", "Together these used 4.8 vCPU-minutes."]}}